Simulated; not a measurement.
{"material": "amorphous Ta₄₈Hf₄₀Si₁₂ oxide", "family": "amorphous high-κ oxides", "design": {"base": "Ta", "second": "Hf", "second_percent": 40, "third": "Si", "third_percent": 12, "fourth": null, "fourth_percent": 0, "nitrogen": 0}, "nominal_atomic_percent": {"Hf": 12.35, "O": 69.14, "Si": 3.7, "Ta": 14.81}, "method": "One cell of this glass, which learned potentials quenched from the melt and DFT then relaxed. One cell's values scatter about the glass's. Springs kept the hot anions from pairing. So fast a quench leaves more disorder than a real glass has, and the composition may really crystallise or unmix. VASP then calculated the cells in r²SCAN+rVV10 at one k-point, without spin. A learned potential proposes how the ions follow a strain or a field, and directions in which it slides are pinned. That can leave one cell's modulus a fifth too high. The moduli are Voigt's averages, an upper bound. Neighbours are counted within 1.32 times the cation's usual distance to its three nearest anions, and their means are over the cations. The mean bond length averages each kind of bond's median. The formation energy is from the elements' crystals and molecules, with no correction. The electrons' responses are plain r²SCAN's. The spectrum is of independent electrons on a finer mesh, with the empty bands raised by HSE06's shift. Tauc's line is fitted where α is 30,000 to 200,000 per cm, and no gap is given where it ends well below the cells' lowest transitions. The index is at 633 nm, from ε∞ in a finite field, with that spectrum's dispersion.", "check_against_measurements": {"summary": "Against measurements on dense films and bulk glasses of oxides and oxynitrides, this method's mean error, and its root-mean-square error in a change, were: density 1% low and 5% (45 cases); Young's modulus 18% low and 21% (29 cases); index 1% high and 3% (34 cases); dielectric constant κ 3% low and 37% (76 cases); Tauc gap 13% low and 23% (31 cases, and 1 with no value). Over amorphous materials of all sorts, they were 1% high and 2% for 50 bond lengths, and 1% high and 13% for 53 coordination numbers. No formation energy or thermal conductivity was compared.", "properties": {"density": {"bar": "met", "least_change_taken_as_resolved": "12%"}, "Young's modulus": {"bar": "missed, with an error in a change of 21% (23% among films), against a bar of 11% and 64% for predicting no change", "least_change_taken_as_resolved": "26%"}, "refractive index": {"bar": "missed, with an error in a change of 4.1% among films, against a bar of 3.5% and 19% for predicting no change", "least_change_taken_as_resolved": "7%"}, "dielectric constant κ": {"bar": "missed, with an error in a change of 37% (45% among films), against a bar of 15% and 90% for predicting no change", "least_change_taken_as_resolved": "57%"}, "Tauc gap": {"bar": "missed, with an error in a change of 23%, against a bar of 9% and 39% for predicting no change", "least_change_taken_as_resolved": "26%"}, "mean bond length": {"bar": "missed, with an error in a change of 2.7% among films, against a bar of 2% and 22% for predicting no change", "least_change_taken_as_resolved": "4%"}, "mean coordination number": {"bar": "missed, with an error in a change of 13% (15% among films), against a bar of 10% and 69% for predicting no change", "least_change_taken_as_resolved": "17%"}}}, "atoms_in_the_cell": {"Hf": 12, "O": 67, "Si": 4, "Ta": 14}, "density_g_per_cm3": 7.131, "youngs_modulus_gpa": 82.077, "mean_coordination": 5.533, "mean_bond_length_angstrom": 1.981, "formation_energy_ev_per_atom": -3.255, "bulk_modulus_gpa": 72.164, "shear_modulus_gpa": 31.317, "failures": [], "structure_from_the_learned_potential": {"cubic_cell_side_angstrom": 11.16, "positions_angstrom": {"Hf": [[1.965, 5.192, 4.442], [10.247, 11.107, 0.15], [0.403, 2.779, 10.854], [7.515, 6.273, 4.285], [1.717, 2.197, 5.862], [4.443, 6.357, 9.509], [3.066, 3.191, 2.241], [0.793, 8.623, 9.192], [5.387, 2.92, 10.414], [1.484, 5.477, 8.131], [7.111, 6.649, 0.671], [7.381, 10.173, 1.612]], "O": [[5.656, 9.844, 0.383], [11.046, 1.466, 6.24], [3.006, 1.296, 1.748], [4.095, 6.487, 0.384], [1.937, 10.101, 8.629], [6.332, 3.548, 6.888], [1.408, 4.389, 6.343], [5.688, 4.658, 9.321], [3.872, 8.413, 6.583], [6.862, 4.246, 4.18], [9.611, 10.275, 5.663], [10.002, 4.086, 0.344], [5.859, 7.213, 4.896], [4.705, 3.765, 1.033], [8.23, 10.782, 10.94], [2.454, 5.64, 9.935], [6.978, 9.797, 5.996], [8.906, 6.625, 10.94], [3.812, 2.419, 5.872], [5.627, 10.825, 2.758], [8.777, 5.943, 2.593], [4.874, 2.98, 3.316], [4.185, 10.526, 5.022], [5.872, 6.526, 7.604], [6.901, 1.913, 9.416], [1.762, 3.849, 0.747], [7.913, 5.611, 6.202], [8.636, 4.823, 8.854], [9.128, 1.404, 4.551], [1.725, 8.051, 10.86], [6.232, 7.469, 10.249], [0.311, 4.104, 9.277], [2.643, 6.917, 5.217], [4.274, 4.958, 5.221], [6.218, 5.945, 2.481], [0.251, 6.066, 0.71], [3.441, 5.859, 7.685], [1.323, 7.652, 7.322], [7.061, 4.52, 0.554], [8.668, 0.893, 7.288], [9.738, 1.382, 9.873], [11.085, 6.622, 9.025], [1.783, 9.399, 5.223], [5.535, 1.292, 0.585], [2.227, 1.508, 7.687], [7.034, 10.135, 8.778], [2.006, 3.241, 3.99], [9.13, 0.053, 2.008], [7.683, 2.541, 2.247], [7.673, 10.144, 3.764], [2.938, 10.039, 2.817], [2.851, 5.243, 2.541], [4.483, 10.949, 9.192], [4.143, 8.283, 9.127], [1.953, 0.712, 4.544], [1.188, 0.982, 10.396], [3.674, 2.244, 9.874], [7.603, 8.299, 1.67], [10.258, 3.507, 3.001], [0.297, 5.785, 3.568], [10.739, 1.711, 1.258], [0.272, 9.923, 1.397], [3.115, 10.291, 0.214], [10.526, 9.703, 9.857], [8.632, 7.891, 4.815], [2.069, 7.526, 2.11], [6.263, 1.415, 5.119]], "Si": [[2.31, 8.221, 6.167], [9.656, 0.741, 5.981], [2.668, 10.485, 4.384], [8.351, 9.418, 5.105]], "Ta": [[7.086, 5.011, 7.744], [9.983, 5.426, 10.067], [6.001, 10.831, 4.726], [6.301, 4.039, 2.235], [4.361, 0.105, 1.329], [9.324, 1.859, 2.728], [4.575, 6.682, 6.141], [5.513, 9.442, 9.672], [2.683, 0.606, 9.196], [5.305, 3.22, 5.252], [1.916, 9.189, 1.285], [10.388, 5.198, 2.151], [8.13, 0.609, 9.117], [2.31, 6.062, 0.806]]}}, "structure_relaxed_by_dft": {"cubic_cell_side_angstrom": 11.091, "positions_angstrom": {"Hf": [[1.961, 5.189, 4.398], [10.22, 11.027, 0.19], [0.358, 2.729, 10.739], [7.461, 6.227, 4.25], [1.7, 2.218, 5.838], [4.408, 6.327, 9.418], [3.0, 3.144, 2.222], [0.765, 8.591, 9.093], [5.376, 2.91, 10.372], [1.455, 5.459, 8.057], [7.014, 6.582, 0.679], [7.341, 10.118, 1.64]], "O": [[5.63, 9.802, 0.376], [11.008, 1.432, 6.265], [2.963, 1.277, 1.663], [4.107, 6.434, 0.375], [1.93, 10.04, 8.492], [6.281, 3.502, 6.876], [1.384, 4.373, 6.288], [5.64, 4.635, 9.263], [3.848, 8.391, 6.543], [6.801, 4.192, 4.173], [9.591, 10.19, 5.648], [9.935, 4.053, 0.352], [5.827, 7.201, 4.833], [4.625, 3.735, 1.029], [8.199, 10.742, 10.912], [2.439, 5.601, 9.853], [6.961, 9.705, 5.995], [8.819, 6.584, 10.902], [3.776, 2.378, 5.864], [5.593, 10.77, 2.768], [8.685, 5.889, 2.543], [4.808, 2.919, 3.301], [4.131, 10.503, 5.011], [5.835, 6.51, 7.554], [6.865, 1.907, 9.362], [1.723, 3.836, 0.722], [7.859, 5.569, 6.152], [8.587, 4.796, 8.802], [9.098, 1.399, 4.561], [1.716, 8.011, 10.746], [6.199, 7.431, 10.161], [0.295, 4.092, 9.199], [2.647, 6.924, 5.135], [4.231, 4.929, 5.17], [6.148, 5.868, 2.475], [0.249, 6.045, 0.673], [3.41, 5.822, 7.605], [1.307, 7.594, 7.247], [6.964, 4.438, 0.522], [8.63, 0.888, 7.269], [9.71, 1.434, 9.865], [10.999, 6.617, 8.96], [1.739, 9.375, 5.165], [5.58, 1.316, 0.646], [2.199, 1.563, 7.691], [7.049, 10.056, 8.74], [1.961, 3.238, 3.965], [9.11, 0.027, 2.042], [7.639, 2.502, 2.256], [7.633, 10.058, 3.763], [2.943, 9.989, 2.775], [2.853, 5.199, 2.525], [4.484, 10.889, 9.084], [4.09, 8.247, 9.062], [1.91, 0.755, 4.466], [1.161, 0.914, 10.366], [3.647, 2.204, 9.879], [7.499, 8.232, 1.68], [10.212, 3.502, 3.01], [0.288, 5.803, 3.539], [10.701, 1.701, 1.279], [0.267, 9.813, 1.403], [3.113, 10.235, 0.154], [10.436, 9.7, 9.747], [8.619, 7.808, 4.781], [2.11, 7.468, 2.078], [6.247, 1.406, 5.103]], "Si": [[2.291, 8.208, 6.106], [9.62, 0.72, 5.976], [2.637, 10.459, 4.332], [8.326, 9.33, 5.095]], "Ta": [[7.037, 4.979, 7.706], [9.924, 5.412, 10.017], [5.962, 10.743, 4.736], [6.232, 3.956, 2.234], [4.356, 0.107, 1.313], [9.294, 1.84, 2.737], [4.545, 6.653, 6.083], [5.501, 9.374, 9.598], [2.679, 0.59, 9.154], [5.276, 3.176, 5.236], [1.929, 9.121, 1.246], [10.322, 5.171, 2.129], [8.11, 0.608, 9.095], [2.313, 5.991, 0.776]]}}, "run_times": ["melt and quench on the learned potential PET-MAD-S 1.6, 6 runs (97 to 104 atoms): 7,212 to 8,776 s each on 4 vCPUs (AMD EPYC).", "r²SCAN+rVV10 relaxation in VASP, 6 runs (97 to 104 atoms): 458 to 3,772 s each on 16 vCPUs (AMD EPYC, Intel Xeon).", "r²SCAN response to a field in VASP, 4 runs (97 to 104 atoms): 937 to 4,345 s each on 16 vCPUs (AMD EPYC, Intel Xeon).", "r²SCAN response to a field in VASP (again, by damped steps, as the Born charges had missed their sum rule), 2 runs (97 to 104 atoms): 2,026 to 3,467 s each on 16 vCPUs (AMD EPYC).", "r²SCAN+rVV10 force constants in VASP, 4 runs (97 to 104 atoms): 519 to 882 s each on 16 vCPUs (AMD EPYC, Intel Xeon).", "r²SCAN+rVV10 elastic constants in VASP, 6 runs (97 to 104 atoms): 806 to 1,398 s each on 16 vCPUs (AMD EPYC, Intel Xeon).", "HSE06 levels in VASP, 4 runs (97 to 104 atoms): 212 to 348 s each on 16 vCPUs (AMD EPYC, Intel Xeon).", "r²SCAN optical spectrum in VASP, 4 runs (97 to 104 atoms): 492 to 811 s each on 16 vCPUs (AMD EPYC, Intel Xeon)."]}